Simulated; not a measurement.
{"formula": "KAt", "space_group": "Fm-3m", "property": "band gap", "method": {"name": "HSE06, without phonons or spin–orbit coupling, but for the values that name the coupling", "program": "dft", "known_error": "We have no test against measurement on compounds of At, and in our tests on ten ionic halides to which it gave 4 to 6 eV, HSE06 was 1.1 to 2.6 eV narrower than the measured band gap."}, "notes": ["The change that spin–orbit coupling makes to the gap is from HSE06 made self-consistent with it.", "The remaining notes are on the crystal's structure and ground state.", "Nearly all the compounds of At from which the hull is built are copies of like elements' compounds, so a missing competing phase is likelier than usual.", "Spin–orbit coupling, left out unless a result names it, is strong in At. In our r²SCAN tests it raised four astatides' formation energies by 0.2 eV per At atom, lowered KAtF₄'s by as much, and narrowed the astatides' gaps by up to 0.9 eV."], "values": {"band_gap_eV": 3.94, "gap_type": "direct", "valence_top_at": "Γ", "conduction_bottom_at": "Γ", "least_direct_gap_eV": 3.94, "band_gap_with_spin_orbit_eV": 3.0, "least_direct_gap_with_spin_orbit_eV": 3.0}, "structure": {"cell": {"a": 7.18}, "sites": [["K", "4a", 0, 0, 0], ["At", "4b", 0.5, 0.5, 0.5]], "relaxed_in": "r²SCAN+rVV10", "starting_structure": "a guess, made by putting other elements into another crystal's structure, with its cell estimated from like compounds, by learned potentials and a fit to DFT's volumes"}, "ground_state": {"method": "r²SCAN+rVV10", "program": "dft", "energy_above_hull_meV_per_atom": 0, "band_gap_eV": 3.57, "band_gap_with_spin_orbit_eV": 2.71, "magnetic_order": "none"}, "run_times": {"this_property": ["HSE06 single point (2 atoms, 4×4×4 k-mesh): 6 s on 16 vCPUs (Intel Xeon).", "HSE06+SOC single point (2 atoms, 4×4×4 k-mesh): 19 s on 16 vCPUs (Intel Xeon).", "Together these used 6.7 vCPU-minutes."]}}